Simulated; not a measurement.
{"formula": "LaCo2Ga3", "space_group": "Cmcm", "property": "relaxed structure and formation energy", "method": {"name": "r²SCAN", "program": "dft", "known_error": "On magnetic metals in our tests, it missed measured formation enthalpies by 0.08 eV per atom and volumes by 2% on average. Its competing phases and elements may have used any of our builds. Put on one zero, their energies agreed within 0.13 meV per atom in nine of ten, but about one magnetic run in fifty ended in another state."}, "notes": ["A learned potential took the relaxation's first steps, and DFT finished it. No distortion of lower symmetry was looked for, except any that an order of spins or orbitals brings, so the crystal may be unstable against one.", "The hull is built from a list of measured and predicted phases of these elements, in the same method. Most of those were relaxed by a learned potential and then loosely by DFT, which in a few left the potential's cell as it was.", "In our tests the cohesive energies of 22 transition metals missed by 0.4 eV per atom on average, and a compound carries its elements' errors in proportion.", "The states at the Fermi level are averaged over about 0.1 eV.", "A label such as Ga1 counts that element's sites, in the structure's order.", "The formation energy is relative to double hcp La, ferromagnetic fcc Co (lower in r²SCAN than its usual form) and α-Ga.", "Our list of phases has no other structure of this formula, so none was compared.", "r²SCAN puts the magnetic metals Cr, Fe and Co too low in energy beside many of their compounds, so one that has been made can seem unstable, most of all where that element is among its competing phases. In our tests, the formation energies of CoSb, Co₂P, Zr₂Co, HfCo₂, FeGe, FeSi and Cr₃Si lay about 0.1 to 0.2 eV per atom above measured ones, but those of Pt's alloys with Cr or Fe (CrPt₃, FePt, FePt₃ and Fe₃Pt) lay about as far below.", "r²SCAN can give a metal moments that are too large, or that the real one lacks, and can choose the wrong order."], "structure": {"cell": {"a": 10.05, "b": 8.029, "c": 5.006}, "sites": [["La", "4c", 0, 0.1608, 0.25], ["Co", "8e", 0.2906, 0, 0], ["Ga", "4c", 0, 0.5617, 0.25], ["Ga", "8g", 0.1919, 0.7753, 0.25]], "relaxed_in": "r²SCAN", "before_relaxation": {"source": "a calculated one from the Alexandria database", "space_group": "Cmcm", "cell": {"a": 9.901, "b": 7.713, "c": 5.294}, "sites": [["La", "4c", 0, 0.1538, 0.25], ["Co", "8e", 0.2967, 0, 0], ["Ga", "4c", 0, 0.5551, 0.25], ["Ga", "8g", 0.1912, 0.781, 0.25]]}}, "values": {"formation_energy_eV_per_atom": -0.441, "energy_above_hull_meV_per_atom": 32, "cohesive_energy_eV_per_atom": 4.09, "band_gap_eV": 0.0, "states_at_fermi_level_per_eV_per_atom": 0.31, "unenhanced_sommerfeld_coefficient_mJ_per_K2_per_mol_of_atoms": 0.74, "density_g_per_cm3": 7.66, "volume_Å3_per_atom": 16.83, "magnetic_order": "antiferromagnetic", "kind_of_order_is_decided_in_this_method": true, "net_moment_μB_per_formula_unit": 0.0, "dimensions_of_bonding": 3, "is_polar": false, "nearest_neighbours_Å": {"Co–Ga": 2.41, "La–Ga": 3.2}, "neighbours": {"La": "11 Ga at 3.20 to 3.65 Å, 8 Co (4 at 3.43 and 4 at 3.66 Å) and 2 La at 3.60 Å", "Co": "6 Ga (2 at 2.41, 2 at 2.50 and 2 at 2.55 Å), 2 Co at 2.50 Å and 2 La at 3.43 Å", "Ga1": "4 Co at 2.50 Å, 4 Ga (2 at 2.58 and 2 at 2.69 Å) and 3 La (1 at 3.22 and 2 at 3.35 Å)", "Ga2": "4 Co (2 at 2.41 and 2 at 2.55 Å), 3 Ga (1 at 2.58 and 2 at 2.79 Å) and 4 La (2 at 3.20, 1 at 3.23 and 1 at 3.65 Å)"}, "lowest_mixture_of_other_formulas": [{"formula": "LaGa2", "space_group": "P6/mmm", "share_of_atoms": 0.5, "formation_energy_eV_per_atom": -0.819, "structure_is_from": "the Materials Project"}, {"formula": "CoGa", "space_group": "Pm-3m", "share_of_atoms": 0.333, "formation_energy_eV_per_atom": -0.189, "structure_is_from": "the Materials Project"}, {"formula": "Co", "share_of_atoms": 0.167}], "energy_above_that_mixture_meV_per_atom": 32}, "run_times": {"relaxation_and_ground_state": ["The learned potential PET-OMat, first guess at the structure, which DFT may not use (12 atoms): 8 s on 4 vCPUs (Intel Xeon).", "r²SCAN single point, 2 runs (12 atoms): 14 s (216 k-points, light settings) and 16 s (48 k-points, spin-polarised) on 4 vCPUs (AMD EPYC).", "r²SCAN single point, 20 runs: from 10 s (24 atoms, 108 k-points, spin-polarised, light settings) to 34 s (12 atoms, 216 k-points, spin-polarised, light settings) on 16 vCPUs (AMD EPYC), summing to 6.6 min.", "r²SCAN relaxation, 4 runs: from 15 s (12 atoms, 192 k-points, 6 steps) to 60 s (24 atoms, 96 k-points, spin-polarised, 7 steps) on 16 vCPUs (AMD EPYC), summing to 2.6 min.", "r²SCAN single point (12 atoms, 216 k-points, spin-polarised, light settings): 3.6 min on 16 vCPUs (AMD EPYC).", "r²SCAN single point with band energies (24 atoms, 240 k-points, bands at 129 k-points, spin-polarised): 86 s on 16 vCPUs (AMD EPYC).", "Together these used 3.8 vCPU-hours."]}}